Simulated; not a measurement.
{"formula": "Fe2Ni3Pd4", "space_group": "C2/m", "property": "orbital make-up of the electronic states", "method": {"name": "r²SCAN, with Löwdin's projections of the states", "program": "our DFT code", "known_error": "In our tests on 61 crystals, our DFT code and VASP agreed within 0.05 eV on a centre and 1 point on a share nine times in ten, but another choice of orbitals often changes a share by 10 to 60% of itself, and typically moves a centre by 0.1 eV, or by 0.3 for an early metal's d and 0.7 for a metal's p."}, "notes": ["Our DFT code projects the states on free atoms' orbitals, made orthogonal by Löwdin's method, and our own script averages over energy, so counts and shares are approximate.", "A shell's centre is the mean energy of the middle 80% of its filled states, over all its element's atoms, and its marks are the means around their 10% and 90% points. Its count includes its share of the bonds, so a formally empty shell has one too.", "Energies are from the Fermi level, and states are counted down to −12 eV. A shell may have gaps between its marks, so its centre is a mean and needn't be a level. Weight in a distant band can pull a mark far out, and the centre too.", "Densities of states are of both spins, and are converged to about 5%, except beside narrow peaks and in dips. Those at the Fermi level are averaged over about 0.1 eV, so beside a steep edge they take in its tail.", "The rest of the states lies in shells that aren't named, such as most elements' outer s, or in no orbital, as between the atoms. Most metals' empty p shells aren't projected on, so their neighbours' counts and shares take in part of that weight.", "The remaining notes are on the crystal's structure and ground state.", "r²SCAN puts the magnetic metals Cr, Fe and Co too low in energy beside many of their compounds, so one that has been made can seem unstable, most of all where that element is among its competing phases.", "r²SCAN can give a metal moments that are too large, or that the real one lacks, and can choose the wrong order."], "values": {"filled_shells": {"Fe 3d": {"electrons_per_atom": 6.5, "centre_eV": -3.58, "lower_mark_eV": -5.4, "upper_mark_eV": -1.2}, "Ni 3d": {"electrons_per_atom": 8.8, "centre_eV": -2.13, "lower_mark_eV": -4.2, "upper_mark_eV": -0.8}, "Pd 4d": {"electrons_per_atom": 9.3, "centre_eV": -3.24, "lower_mark_eV": -5.2, "upper_mark_eV": -1.1}}, "states_at_the_fermi_level_per_eV_per_atom": 0.88, "mean_states_per_eV_per_atom_in_ranges_from_the_fermi_level": {"−1.5 to 0 eV": 1.31, "−0.3 to 0 eV": 0.72, "0 to 0.3 eV": 0.94, "0 to 1.5 eV": 0.8}, "shares_at_the_fermi_level_percent": {"Ni 3d": 40, "Fe 3d": 23, "Pd 4d": 22, "the rest": 14}, "states_at_the_fermi_level_per_eV_per_atom_of_its_element": {"Fe 3d": 0.92, "Ni 3d": 1.06, "Pd 4d": 0.44}}, "structure": {"cell": {"a": 13.476, "b": 2.721, "c": 7.643, "beta": 123.31}, "sites": [["Fe", "4i", 0.3367, 0, 0.0079], ["Ni", "2a", 0, 0, 0], ["Ni", "4i", 0.1216, 0, 0.6887], ["Pd", "4i", 0.2195, 0, 0.3174], ["Pd", "4i", 0.453, 0, 0.6618]], "relaxed_in": "r²SCAN", "starting_structure": "a calculated one from the Alexandria database"}, "ground_state": {"method": "r²SCAN", "program": "our DFT code", "energy_above_hull_meV_per_atom": 95, "magnetic_order": "ferromagnetic"}, "notes_on_the_results": {"notes": ["Within 1.5 eV of the Fermi level the density of states, per eV and atom and averaged over about 0.1 eV, is highest (2.29) at −1.35 eV. Within 1.5 eV of the Fermi level it is lowest (0.57) at the upper end of that range."]}, "run_times": {"this_property": ["Our DFT code, r²SCAN single point with density of states (9 atoms, 13×13×13 k-mesh, 25×25×25 k-mesh for the density of states, spin-polarised): 10 min on 16 vCPUs (Intel Xeon)."]}}